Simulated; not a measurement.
{"formula": "Cs3Ca2PaS6", "space_group": "C2/m", "property": "orbital make-up of the electronic states", "method": {"name": "r²SCAN+rVV10, with Löwdin's projections of the states", "program": "our DFT code", "known_error": "In our tests on 61 crystals, our DFT code and VASP agreed within 0.05 eV on a centre and 1 point on a share nine times in ten, but another choice of orbitals often changes a share by 10 to 60% of itself, and typically moves a centre by 0.1 eV, or by 0.3 for an early metal's d and 0.7 for a metal's p."}, "notes": ["Our DFT code projects the states on free atoms' orbitals, made orthogonal by Löwdin's method, and our own script averages over energy, so counts and shares are approximate.", "A shell's centre is the mean energy of the middle 80% of its filled states, over all its element's atoms, and its marks are the means around their 10% and 90% points. Its count includes its share of the bonds, so a formally empty shell has one too.", "Energies are from the valence-band top, and states are counted down to −12 eV, or −17 for Cs 5p, Pa 6d and S 3p. A shell may have gaps between its marks, so its centre is a mean and needn't be a level. Weight in a distant band can pull a mark far out, and the centre too.", "In reality the 5f states of Pa are much changed by spin–orbit coupling and by correlation, which are left out, so their figures are only a rough guide.", "The shares of the highest filled and the lowest empty state are means over any states that are degenerate with them. Those within 0.3 eV can differ, since a flatter band nearby can outweigh that state.", "The rest of the states lies in shells that aren't named, such as most elements' outer s, or in no orbital, as between the atoms. Most metals' empty p shells aren't projected on, so their neighbours' counts and shares take in part of that weight.", "The empty d shell of Ca is projected on for the shares, and not for the counts.", "The empty d shell of Cs isn't projected on, so the other atoms' shares take in part of that weight.", "The d shells of Ca and Pa are wide enough to take in part of the neighbours' states, so their weight in the filled states can be too high.", "These states are calculated without spin–orbit coupling, which would split Cs 5p.", "The remaining notes are on the crystal's structure and ground state.", "Few compounds of Pa have been made, so a missing competing phase is likelier than usual.", "The gap in r²SCAN+rVV10 is typically 20 to 30% too narrow, by our tests.", "With spin–orbit coupling a gap in r²SCAN+rVV10 is usually too narrow, so it needn't be nearer the real one than the gap without."], "values": {"filled_shells": {"Cs 5p": {"electrons_per_atom": 6.0, "centre_eV": -7.72, "lower_mark_eV": -8.3, "upper_mark_eV": -7.4}, "Pa 6d": {"electrons_per_atom": 2.8, "centre_eV": null, "lower_mark_eV": null, "upper_mark_eV": -1.3}, "Pa 5f": {"electrons_per_atom": 1.7, "centre_eV": -0.61, "lower_mark_eV": -2.5, "upper_mark_eV": -0.3}, "S 3p": {"electrons_per_atom": 5.0, "centre_eV": -1.03, "lower_mark_eV": -2.1, "upper_mark_eV": -0.3}}, "shares_within_0.3_eV_of_the_valence_band_top_percent": {"S 3p": 88, "Pa 5f": 5, "Ca 3d": 3, "the rest": 3}, "shares_within_0.3_eV_of_the_conduction_band_bottom_percent": {"Pa 5f": 93, "S 3p": 2, "Ca 3d": 2, "the rest": 3}, "shares_of_the_highest_filled_state_percent": {"S 3p": 94, "Ca 3d": 2, "the rest": 4}, "shares_of_the_lowest_empty_state_percent": {"Pa 5f": 95, "Ca 3d": 2, "the rest": 3}}, "structure": {"cell": {"a": 7.141, "b": 12.356, "c": 8.337, "beta": 106.45}, "sites": [["Cs", "2a", 0, 0, 0], ["Cs", "4g", 0, 0.3259, 0], ["Ca", "4h", 0, 0.166, 0.5], ["Pa", "2d", 0, 0.5, 0.5], ["S", "4i", 0.2506, 0, 0.6866], ["S", "8j", 0.2172, 0.3438, 0.6828]], "relaxed_in": "r²SCAN+rVV10", "starting_structure": "a calculated one from the Alexandria database"}, "ground_state": {"method": "r²SCAN+rVV10", "program": "our DFT code", "energy_above_hull_meV_per_atom": 0, "magnetic_order": "none"}, "notes_on_the_results": {"notes": ["Part of Pa 6d lies far down, among the s bands, which pull its lower mark down to −11.0 eV, and can pull its centre too, which comes out at −3.51 eV, so neither is given as a value.", "The highest energy at which Cs 5p holds most of the states is −7.27 eV, and the next band begins 4.70 eV above that."]}, "run_times": {"this_property": ["Our DFT code, r²SCAN+rVV10 single point with density of states, 2 runs (12 atoms, 100 k-points, 700-point k-mesh for the density of states): 30 to 47 s each on 16 vCPUs (AMD EPYC).", "Of these, the runs added for the analysis of the shells (methods run: r²SCAN+rVV10) used 13 vCPU-minutes.", "Of these, the runs added for the analysis of the band edges (methods run: r²SCAN+rVV10) used 8.0 vCPU-minutes.", "A calculation may also rest on runs that weren't added for it."]}}